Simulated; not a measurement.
{"step": "TaH2Cp2* → TaHCp2* + H*", "abbreviations": {"Cp": "cyclopentadienyl, C5H5"}, "face": "TaSi₂(10-12)", "about": "Part of a network of reactions for the thermal atomic layer deposition of TaSi2 on itself. The slab was cut from the crystal at rev-vdW-DF2's lattice (a = 4.800, c = 6.586 Å), and is 7.6 Å thick, with its lowest 52% of atoms held and Si outermost. In rev-vdW-DF2 it had the lowest surface energy of 24 endings of 6 low-index faces that aren't polar, each in its smallest cell, at chemical potentials midway between those of the film's equilibria with its two neighbouring solids. In rev-vdW-DF2's tests of this slab with Cl, CO and an adatom, a finer k-mesh than the energies' moved an energy of adsorption by up to 0.009 eV (0.6%), a wider cell (where the site was the same) by 0.01 eV (0.7%), and more held layers by 0.06 eV (3.8%), where the percentages are of those energies' mean size.", "method": "Plane-wave PAW DFT in our DFT code. rev-vdW-DF2 made the structures and vibrations, from starts that learned potentials proposed, and r²SCAN+rVV10, optB88-vdW and RPBE are single points on those structures. optB88-vdW is close kin to rev-vdW-DF2, so their agreement shows little, and RPBE has no dispersion, so it binds large fragments too weakly. A star marks what is adsorbed. Each fragment is alone in its cell on a clean face, where a film that grows is crowded and rough. Energies are electronic, with no zero-point energy unless they say so. The slab is Ta36Si80, with its lowest 60 atoms held, in a cell of 2.04 nm² by 25 Å, with a dipole correction. Its k-mesh is 2×2 shifted for structures and 2×2 shifted for energies, which are extrapolated from a Gaussian smearing of 0.2 eV. Each energy had a search for lower electronic states. rev-vdW-DF2's also tested for a magnet, and the other methods have spin only where it found one. Wavenumbers are with the slab held still, so by the reduced mass the stretch of a bond to one of its atoms is too low, by up to about half where that atom is much the lighter. Reactants and products are each at their lowest found, and apart, from runs that aren't among those timed here. Atoms count as bonded within 1.22 times the sum of their covalent radii plus 0.1 Å, and hollows of different stacking aren't told apart.", "search": "The learned potential PET-MAD began 18 scans and 40 guesses with the bonds half made, and refined the lowest, which it also tried at 24 other places. Another learned potential climbed from 32 copies of the lowest tops. A second search began from a low pose of TaH2Cp2* that DFT had relaxed, and DFT also tried pulling that apart. DFT tried 4 of the lowest paths, and a lower one may exist. Moves between sites and conformers are taken to be faster than the step. One calculator jumped between all these structures, which is the likely cause of any warning on its trajectory's energy.", "known_errors": ["Against 15 barriers of small molecules on Ru, Rh, Ir and NiAl, derived from measurements (three are those of functionals that match molecular beams, one of them RPBE), the mean absolute error was 0.41 eV (46% of the mean size) in rev-vdW-DF2, 0.50 (55%) in r²SCAN+rVV10, 0.35 (39%) in optB88-vdW and 0.16 (18%) in RPBE. On average rev-vdW-DF2 put the 7 from the gas 0.56 eV (77%) too low, the 5 splittings on the surface 0.29 eV (31%) too low and the 3 recombinations 0.28 eV (22%) too high. In rev-vdW-DF2, 29 differences between them of over 0.2 eV (0.87 on average) were 58% off, and 86% had the right sign. So rev-vdW-DF2 missed our pass mark (0.2 eV and 25%, with differences under 50% off and 85% right in sign). RPBE met it. Trends between faces are barely tested. No measured case had a halogen, a precursor or a large ligand, or was on Mo or a silicide.", "In all 26 whole reactions that were checked against tabulated enthalpies (of metal halides, carbonyls and RuO₄), all four methods put the way from the gaseous precursor to the film too far uphill, by a mean 1.6 to 1.9 eV a molecule (47% to 57% of the mean size). Their spread doesn't show this error, and how it's shared among the steps is unknown.", "A random 162 steps were searched again on PET-MAD alone, about three times as hard and from another seed. In rev-vdW-DF2 its top was over 0.1 eV lower (about 14% of a typical barrier) in 24, and that much higher in 11. Only 10 of the lower ones were converged saddles that lead to the products, and those were at most 0.5 eV lower.", "As a test of the program alone, VASP made r²SCAN+rVV10 single points on the same structures for 1099 steps of smaller fragments without spin. Its barriers differed from our DFT code's by a mean 0.004 eV (0.6% of their mean size), and by at most 0.03."], "outcome": "The top is a saddle that was converged on DFT's forces, with a negative curvature along its mode. DFT relaxations from its two sides gave the structures before and after it. Those could stop at 0.05 eV/Å, so either may be a shelf and no true minimum.", "top_above_the_reactants_eV": {"rev-vdW-DF2": 0.84, "r²SCAN+rVV10": 0.87, "optB88-vdW": 0.83, "RPBE": 0.81, "range": "0.06 eV, 7% of their mean size (0.04 eV without RPBE)"}, "reaction_energy_eV": {"rev-vdW-DF2": 0.05, "r²SCAN+rVV10": 0.08, "optB88-vdW": 0.07, "RPBE": 0.14, "range": "0.09 eV, of values near zero (0.03 eV without RPBE)", "signs": "agree"}, "rates": {"about": "By transition-state theory, at kT/h over the highest in free energy of the top and the two sides, with no tunnelling, diffusion or count of equivalent paths. Where two fragments meet, a constant is per site, and is to be multiplied by both coverages. The adsorbate's atoms vibrate harmonically on a rigid slab, with imaginary modes and those under 50 cm⁻¹ raised to that, which understates the entropy of what is loosely bound.", "°C": [200, 300, 400], "forward": {"rev-vdW-DF2_zero_point_change_to_the_top_eV": -0.06, "rev-vdW-DF2_prefactor_over_the_top_at_300_°C_per_s": "1.3e+13", "log10_rate_constant_per_s": {"rev-vdW-DF2": [4.8, 6.3, 7.4], "r²SCAN+rVV10": [4.4, 6.0, 7.1], "optB88-vdW": [4.8, 6.3, 7.4], "RPBE": [5.1, 6.6, 7.6], "range": [0.7, 0.6, 0.5], "range_without_RPBE": [0.4, 0.3, 0.3]}}, "backward": {"rev-vdW-DF2_zero_point_change_to_the_top_eV": -0.03, "rev-vdW-DF2_prefactor_over_the_top_at_300_°C_per_s": "1.7e+13", "log10_rate_constant_per_s": {"rev-vdW-DF2": [5.1, 6.6, 7.6], "r²SCAN+rVV10": [5.0, 6.5, 7.5], "optB88-vdW": [5.3, 6.7, 7.7], "RPBE": [6.4, 7.6, 8.5], "range": [1.4, 1.1, 1.0], "range_without_RPBE": [0.3, 0.2, 0.2]}}}, "in_rev-vdW-DF2": {"apart": {"TaH2Cp2*": "Ta to 1 Si and 1 Ta; H to 1 Ta", "TaHCp2*": "Ta to 1 Si and 1 Ta; H to 1 Ta", "H*": "H to 1 Si and 1 Ta"}, "along_the_path": {"before": {"eV_against_the_top_on_the_structures_mesh": -0.5, "parting_Ta1–H23_Å": 1.87, "bonded": "Ta to 1 Si and 1 Ta; H to 1 Ta"}, "top": {"eV_against_the_top_on_the_structures_mesh": 0.0, "parting_Ta1–H23_Å": 2.74, "bonded": "Ta to 1 Si and 1 Ta; H to 1 Ta"}, "after": {"eV_against_the_top_on_the_structures_mesh": -0.03, "parting_Ta1–H23_Å": 3.22, "bonded": "Ta to 1 Si; H to 1 Si and 1 Ta"}}, "at_the_top": {"bonds_to_the_slab_Å": {"Ta1–Si(s)": [2.65], "Ta1–Ta(s)": [3.64], "H23–Ta(s)": [1.94]}, "own_bonds_Å": {"Ta1–C2": 2.38, "Ta1–C4": 2.41, "C2–C4": 1.43, "Ta1–C6": 2.44, "C4–C6": 1.42, "Ta1–C8": 2.39, "C6–C8": 1.42, "Ta1–C10": 2.38, "C2–C10": 1.42, "C8–C10": 1.43, "Ta1–C12": 2.43, "Ta1–C14": 2.41, "C12–C14": 1.43, "Ta1–C16": 2.41, "C14–C16": 1.43, "Ta1–C18": 2.41, "C16–C18": 1.42, "Ta1–C20": 2.41, "C12–C20": 1.42, "C18–C20": 1.43, "Ta1–H22": 1.74}, "bader_charge_e": 0.1, "bader_charges_e": {"Ta1": 1.62, "C2": -0.16, "C4": -0.16, "C6": -0.1, "C8": -0.14, "C10": -0.14, "C12": -0.15, "C14": -0.18, "C16": -0.11, "C18": -0.13, "C20": -0.15}, "work_function_eV": {"clean": 4.95, "with_it": 3.83}, "d_band_centre_of_the_bonded_atoms_when_clean_eV": 0.62, "largest_move_of_a_slab_atom_Å": 0.12, "wavenumbers_cm-1": "526i 38 47 57 78 90 95 109 133 175 282 291 311 324 333 337 570 584 589 596 613 634 782 803 811 814 822 824 826 830 833 835 867 890 895 908 927 989 994 1007 1013 1044 1047 1053 1059 1117 1119 1238 1240 1345 1351 1355 1369 1370 1409 1416 1419 1425 1854 3090 3120 3122 3140 3144 3148 3153 3155 3162 3165", "structure_Å": "Ta1 0.00 0.00 2.51; C2 1.23 -1.96 3.06; H3 0.88 -2.94 2.74; C4 2.13 -1.11 2.35; H5 2.59 -1.34 1.39; C6 2.36 0.05 3.11; H7 2.99 0.89 2.82; C8 1.58 -0.05 4.30; H9 1.54 0.70 5.09; C10 0.91 -1.31 4.28; H11 0.26 -1.69 5.06; C12 -2.42 -0.16 2.55; H13 -2.99 -0.84 1.92; C14 -2.08 1.19 2.24; H15 -2.36 1.74 1.34; C16 -1.41 1.76 3.36; H17 -1.06 2.78 3.44; C18 -1.34 0.75 4.36; H19 -0.89 0.87 5.35; C20 -1.95 -0.43 3.86; H21 -2.06 -1.38 4.38; H22 0.69 1.59 2.37; H23 -1.24 -1.87 0.93; Ta(s) -0.22 -1.69 -0.71; Si(s) 0.73 0.72 0.06"}}, "notes": ["Whatever has over nine atoms other than H is in a wider cell than the rest. Each energy is taken against its own cell's clean slab."], "run_times": ["a search for a fragment's poses with the learned potential PET-MAD (139 atoms): 1,205 s on 16 vCPUs (AMD EPYC).", "a search for a step's saddles with the learned potential PET-MAD, 2 runs (139 atoms): 1,266 to 1,821 s each on 16 vCPUs (AMD EPYC).", "rev-vdW-DF2 search for a saddle and its ends in our DFT code, with the learned potential PET-MAD choosing the steps, 4 runs (139 atoms): 798 to 6,330 s each on 16 vCPUs (AMD EPYC, Intel Xeon).", "rev-vdW-DF2 relaxation of a slab in our DFT code (116 atoms): 125 s on 16 vCPUs (AMD EPYC).", "rev-vdW-DF2 single point on a slab in our DFT code, with a search for lower electronic states, 3 runs (116 to 139 atoms): 76 to 375 s each on 16 vCPUs (AMD EPYC).", "r²SCAN+rVV10 single point on a slab in our DFT code, with a search for lower electronic states, 2 runs (116 to 139 atoms): 307 to 343 s each on 16 vCPUs (AMD EPYC, Intel Xeon).", "optB88-vdW single point on a slab in our DFT code, with a search for lower electronic states, 2 runs (116 to 139 atoms): 67 to 94 s each on 16 vCPUs (AMD EPYC).", "RPBE single point on a slab in our DFT code, with a search for lower electronic states, 2 runs (116 to 139 atoms): 56 to 66 s each on 16 vCPUs (AMD EPYC).", "searches for saddles and their ends with a learned potential, and not DFT (139 atoms): 26 s on one shared H100.", "rev-vdW-DF2 force constants of an adsorbate by finite differences in our DFT code, 4 runs (139 atoms): 1,250 to 3,418 s each on 16 vCPUs (AMD EPYC, Intel Xeon)."]}